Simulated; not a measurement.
{"formula": "Ba4AlSi3", "space_group": "Pmm2", "property": "plasma frequency and Fermi velocity", "method": {"name": "r²SCAN", "program": "The DFT code and BoltzTraP2 26.3.1", "known_error": "In our tests on 28 metals, its plasma frequencies missed the measured ones by 13% in the median and were mostly too high, most of all in the magnets Fe and FeSn, at 1.7 and 2.6 times the measured."}, "notes": ["BoltzTraP2 interpolated the bands from 357 irreducible k-points. The sums over the Fermi surface are at 300 K, without spin–orbit coupling. The plasma frequency is Drude's, unscreened. All electrons are taken to have one mean free path λ, which isn't calculated. Correlations that make electrons heavier are left out.", "These are the figures of the magnetic order that is given, and can change much with that order."], "caution": "The crystal's structure or ground state is in some doubt; see the notes after the results.", "structure": {"cell": {"a": 4.244, "b": 5.069, "c": 12.359}, "sites": [["Ba", "1a", 0, 0, 0], ["Ba", "1b", 0, 0.5, 0.4823], ["Ba", "1c", 0.5, 0, 0.2677], ["Ba", "1d", 0.5, 0.5, 0.7732], ["Al", "1a", 0, 0, 0.6812], ["Si", "1b", 0, 0.5, 0.1891], ["Si", "1c", 0.5, 0, 0.5655], ["Si", "1d", 0.5, 0.5, 0.0777]], "relaxed_in": "r²SCAN", "starting_structure": "a calculated one from the Alexandria database"}, "values": {"plasma_frequency_eV": 1.69, "rms_fermi_velocity_1e5_m_per_s": 3.44, "resistivity_times_mean_free_path_1e-16_ohm_m2": 69.4, "lowest_plasma_frequency_eV": 0.51, "highest_plasma_frequency_eV": 2.41, "resistivity_times_mean_free_path_along_best_axis_1e-16_ohm_m2": 39.2, "resistivity_times_mean_free_path_along_worst_axis_1e-16_ohm_m2": 317, "spin_polarisation_of_current_percent": 0}, "ground_state": {"method": "r²SCAN", "program": "dft", "energy_above_hull_meV_per_atom": 26, "magnetic_order": "ferromagnetic", "kind_of_order_is_decided_in_this_method": false}, "notes_on_the_results": {"notes": ["The plasma frequency is 2.41 eV along a, 1.58 along b and 0.51 along c, with a root mean square of 1.69.", "The resistivity times λ is 39.2 × 10⁻¹⁶ Ω m² along a, 68.7 along b and 317 along c, with a harmonic mean of 69.4.", "The mean plasma frequency is 1.20 eV for the majority spin and 1.19 eV for the minority spin, which add in squares. In these sums the two spins have 0.09 and 0.21 states per eV and atom, with root-mean-square velocities of 4.42 and 2.91 × 10⁵ m/s. With one relaxation time, the current's spin polarisation is 0%.", "The remaining notes are on the crystal's structure and ground state.", "The magnetic order is undecided, since no order with opposed spins was tried. DFT often gives a metal weak moments that the real one lacks, so this one's may not be real."]}, "run_times": {"this_property": ["r²SCAN single point with band energies, 5 runs (8 atoms, 336 k-points, spin-polarised): from 21 s (bands at 64 k-points) to 42 s (bands at 357 k-points) on 16 vCPUs (AMD EPYC), summing to 2.7 min.", "BoltzTraP2, band interpolation and Boltzmann transport, 3 runs (8 atoms): from 3 s (8 bands, 64 irreducible k-points) to 4 s (9 bands, 357 irreducible k-points) on 4 vCPUs (AMD EPYC), summing to 11 s.", "Together these used 44 vCPU-minutes."]}}